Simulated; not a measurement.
{"material": "amorphous Sn₅₄In₂₉Ge₁₇ oxide", "family": "amorphous oxide semiconductors", "design": {"base": "Sn", "second": "Ge", "second_percent": 17, "third": "In", "third_percent": 29, "fourth": null, "fourth_percent": 0}, "nominal_atomic_percent": {"Ge": 5.95, "In": 10.16, "O": 64.97, "Sn": 18.91}, "method": "The learned potential PET-MAD-S 1.6 cooled 6 melts of about 100 atoms (starting temperature 3400 to 3800 K) at 75 to 240 K/ps, with its pressure corrected to DFT's, to 45% of their starting temperature, and then to 300 K in a few ps. r²SCAN+rVV10 then relaxed each glass's atoms and volume at 0 K. Springs kept the hot anions from pairing. So fast a quench leaves more disorder than a real glass has, and the composition may really crystallise or unmix. VASP then calculated the cells in r²SCAN+rVV10 at one k-point, without spin. A cell counts as relaxed if no force is over 0.15 eV/Å. A learned potential proposes how the ions follow a strain or a field, and directions in which it slides are pinned. That can leave one cell's modulus a fifth too high. The moduli are Voigt's averages, an upper bound. Neighbours are counted within 1.32 times the cation's usual distance to its three nearest anions, and their means are over the cations. The mean bond length averages each kind of bond's median. The formation energy is from the elements' crystals and molecules, whose runs had their own cutoff and k-meshes, with no correction. The electrons' responses are plain r²SCAN's. ε∞ is from our DFT code, by perturbation theory on a 3×3×3 mesh, with the cells as VASP had relaxed them. The ions' part of κ is VASP's, with Born charges from a finite field at one k-point. The spectrum is VASP's, of independent electrons on a 3×3×3 mesh, with the empty bands raised by HSE06's shift. Tauc's line is fitted where α is 30,000 to 200,000 per cm, and no gap is given where it ends well below the cells' lowest transitions. The index is at 633 nm, from our DFT code's ε∞, with that spectrum's dispersion.", "check_against_measurements": {"summary": "Against measurements on dense films and bulk glasses of oxides and oxynitrides, this method's mean error, and its root-mean-square error in a change, were: density 1% low and 5% (45 cases); Young's modulus 18% low and 21% (29 cases); index 1% high and 3% (34 cases); dielectric constant κ 3% low and 37% (76 cases); Tauc gap 13% low and 23% (31 cases, and 1 with no value). Over amorphous materials of all sorts, they were 1% high and 2% for 50 bond lengths, and 1% high and 13% for 53 coordination numbers. No formation energy or thermal conductivity was compared. Those cases had ε∞ from VASP's finite field at one k-point, so the index and κ with our DFT code's ε∞ haven't been compared with measurements.", "properties": {"density": {"bar": "met", "least_change_taken_as_resolved": "12%"}, "Young's modulus": {"bar": "missed, with an error in a change of 21% (23% among films), against a bar of 11% and 64% for predicting no change", "least_change_taken_as_resolved": "26%"}, "refractive index": {"bar": "missed, with an error in a change of 4.1% among films, against a bar of 3.5% and 19% for predicting no change", "least_change_taken_as_resolved": "7%"}, "dielectric constant κ": {"bar": "missed, with an error in a change of 37% (45% among films), against a bar of 15% and 90% for predicting no change", "least_change_taken_as_resolved": "57%"}, "mean bond length": {"bar": "missed, with an error in a change of 2.7% among films, against a bar of 2% and 22% for predicting no change", "least_change_taken_as_resolved": "4%"}, "mean coordination number": {"bar": "missed, with an error in a change of 13% (15% among films), against a bar of 10% and 69% for predicting no change", "least_change_taken_as_resolved": "17%"}}}, "density_g_per_cm3": {"mean": 6.303, "standard_error": 0.075, "cells": 6}, "youngs_modulus_gpa": {"mean": 107.427, "standard_error": 9.181, "cells": 5}, "refractive_index": {"mean": 2.089, "standard_error": 0.021, "cells": 4}, "static_dielectric_constant": {"mean": 14.166, "standard_error": 0.794, "cells": 4}, "mean_coordination": {"mean": 5.545, "standard_error": 0.076, "cells": 6}, "mean_bond_length_angstrom": {"mean": 2.054, "standard_error": 0.004, "cells": 6}, "formation_energy_ev_per_atom": {"mean": -1.752, "standard_error": 0.005, "cells": 6}, "reuss_lower_bound_on_youngs_modulus_gpa": 96.524, "neighbours": {"Ge": {"O": {"number": 4.528, "median_distance_angstrom": 1.795}}, "In": {"O": {"number": 5.7, "median_distance_angstrom": 2.16}}, "O": {"Ge": {"number": 0.42, "median_distance_angstrom": 1.795}, "In": {"number": 0.881, "median_distance_angstrom": 2.16}, "Sn": {"number": 1.686, "median_distance_angstrom": 2.064}}, "Sn": {"O": {"number": 5.788, "median_distance_angstrom": 2.064}}}, "notes_on_the_results": {"remarks": ["1 of the 6 melts showed Bragg peaks at first, and ended amorphous only when cooled again, faster.", "Cell 2 gave no elastic constants. They came out unstable, which this method's noise can cause.", "HSE06's highest filled and lowest empty levels at Γ, which may be a defect's, lie 2.07, 2.47, 2.03, 2.43 eV apart in the cells. It puts the six levels on each side of the gap 1.12 eV further apart, on average, than r²SCAN does.", "No Tauc gap is given, since the fitted line ends below the cells' lowest transitions.", "The cells' own indices are 2.147, 2.093, 2.063, 2.053, and those cells' mean density is 6.279 g/cm³."]}, "run_times": ["r²SCAN response to a field in our DFT code, 4 runs (100 atoms): 29 to 35 s each on one H100."]}